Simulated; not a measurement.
{"formula": "BaLaGe", "space_group": "P4/nmm", "property": "a calculation that gave no result", "of": {"calculation": "magnetocrystalline anisotropy", "settings": {"functional": "r2SCAN", "self-consistent": false}}, "method": {"name": "magnetocrystalline anisotropy, for the crystal as relaxed in r²SCAN", "program": "dft"}, "notes": ["The remaining notes are on the crystal's structure and ground state.", "r²SCAN can give a metal moments that are too large, or that the real one lacks, and can choose the wrong order."], "caution": "The crystal's structure or ground state is in some doubt; see the notes after the results.", "structure": {"origin_choice": 2, "cell": {"a": 4.942, "c": 8.691}, "sites": [["Ba", "2c", 0.25, 0.25, 0.3669], ["La", "2a", 0.75, 0.25, 0], ["Ge", "2c", 0.25, 0.25, 0.764]], "relaxed_in": "r²SCAN", "starting_structure": "a calculated one from the Alexandria database"}, "ground_state": {"method": "r²SCAN", "program": "dft", "energy_above_hull_meV_per_atom": 67, "magnetic_order": "antiferromagnetic", "kind_of_order_is_decided_in_this_method": false}, "notes_on_the_results": {"notes": ["The anisotropy is not settled, since the spins' response to spin–orbit coupling could not be solved.", "The remaining notes are on the crystal's structure and ground state.", "The crystal's relaxation began in space group Pmmn with 6 atoms in the primitive cell, and ended within 0.03 Å of the higher symmetry of space group P4/nmm.", "The magnetic order is undecided, since the lowest states are too close to rank with confidence."]}, "run_times": {"this_calculation": ["r²SCAN single point with force-theorem magnetic anisotropy, stopped by an error (12 atoms, 120 k-points, spin-polarised): 50 s on 16 vCPUs (AMD EPYC)."]}}